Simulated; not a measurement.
{"subject": "Diffusion of one Cu adatom on Cu(100) with Bi in a quarter of its top layer", "series": ["Adatoms on Cu(100) with Bi in a quarter of its top layer, in which the adatom changes", "Cu adatoms on Cu(100), with a solute in a quarter of its top layer, in which the solute changes"], "substrate": "The cell has Bi₄Cu₇₆ and one adatom, in 10.07 × 10.07 Å at 90°, and is 22.6 Å high. It was cut from the fcc crystal (a = 3.561 Å in r²SCAN+rVV10), with close-packed rows along x, and its lowest 32 atoms are held. The added element's arrangement is a chosen model, p(2×2), and wasn't compared with others, such as mixed, clustered or misfitted ones. The clean slab was relaxed in each semilocal method, also from one random shake, which found nothing lower by over 0.02 eV. No other reconstruction was tried, whatever the real face does.", "method": {"r²SCAN+rVV10": "Plane-wave PAW in the DFT code, with a cutoff of 450 eV (the middle of a smooth one), 3 × 3 k-points centred on Γ, Gaussian smearing of 0.15 eV extrapolated to zero, and a dipole correction. Sites and saddles were run without spin, unless a test of each found a lower magnetic state. Each site and saddle is converged to 0.03 eV/Å on DFT's own forces, and each saddle's DFT curvature along its path is negative or nearly zero, unless a doubt says otherwise. Forces had an SCF tolerance of 1e-6 eV an atom, which is looser than the default. Each energy had the default, and the program's search for lower electronic states.", "PBEsol": "Converged in the same way at its own lattice constant (+0.1%), with a cutoff of 420 eV. Its points began at r²SCAN+rVV10's, and it had no search of its own for other sites or paths.", "RPBE": "Converged in the same way at its own lattice constant (+3.2%), with a cutoff of 420 eV. Its points began at r²SCAN+rVV10's, and it had no search of its own for other sites or paths.", "search": "The learned potential PET-MAD-S v1.6.0, corrected to this case's 13 r²SCAN+rVV10 points, proposed the structures. From 10 unlike places it found 2 sites and traced 5 paths between sites. Exchange with the surface's atoms isn't covered. Every energy here is DFT's, but which sites a saddle joins, and the stability of each point in other directions, rest on that corrected potential.", "left_out": "The energies have no zero-point or thermal part, and no spin–orbit coupling. The cell is neutral, and the surface has no defects but those named."}, "known_errors": ["No measurement on a strained, capped, alloyed or partly covered metal was compared. Against 87 measured barriers on flat faces, mostly of metals, r²SCAN+rVV10's median error is 26% (0.08 eV), more often too high than too low, which misses our mark of 20%. Between cases that share an adatom or a substrate and differ by over 0.1 eV, it has the right order in 169 of 186 pairs, with a mean error of 47% of the mean difference. The measurements have errors too, and those of different laboratories sometimes differ severalfold. On the 67 that all three have, the median errors are 25% in r²SCAN+rVV10, 26% in PBEsol and 19% in RPBE.", "Against 26 measured adsorption energies of metal atoms, nearly all on metals, r²SCAN+rVV10's median error is 26% (0.53 eV; always guessing the measured median gives 15%), and it binds too strongly in 21. That misses our mark of 10%.", "A harder search from other starts, begun on another potential, was made for 24 random cases of this sort. It changed none of 31 barriers by over 0.03 eV, and 2 more had a value in only one of the searches. Rearranged structures are only met by chance, and it met one over 0.1 eV below the usual search's lowest in 1 of those cases. In one its lowest site was 1.6 eV (20%) higher.", "In 15 random cases on flat metals, two more layers with a finer k-mesh and more vacuum changed barriers by a mean of 0.01 eV (2% of their mean size) and at most 0.03 eV, and adsorption energies by a mean of 0.04 eV (1% or less of their mean size) and at most 0.14 eV. In 1 case the larger cell gave no barrier. In one more the two cells' lowest sites were unlike structures, 2.8 eV apart.", "In 11 random cases on flat metals, a wider cell changed barriers by a mean of 0.01 eV (3% of their mean size) and at most 0.07 eV, and adsorption energies by a mean of 0.04 eV (1% of their mean size) and at most 0.11 eV. In one more the two cells' lowest sites were unlike structures, 1.1 eV apart."], "meanings": "An adsorption energy is from the clean slab and the free atom, and is negative where the atom binds. A barrier for hopping is the highest saddle on the lowest route that was found from the adatom's lowest site to a copy of it, less that site's energy. A structure counts as rearranged, and not as a site, if an atom of the slab has left its place, or if the adatom lies over 2 Å below where it would touch the slab from above (by covalent radii).", "doubts": ["Some of these results are doubtful; see the notes after them."], "energies_eV": {"adsorption energy": {"r²SCAN+rVV10": -2.971, "PBEsol": -2.877, "RPBE": -2.086}, "adsorption energy in the rearranged structure": {"r²SCAN+rVV10": -3.873}}, "not_found": ["r²SCAN+rVV10 has no barrier for hopping in the easiest direction, as the paths that were tried lead down into a rearranged structure."], "agreement_between_methods": ["The adsorption energy spans 0.885 eV among these 3 methods, or 33% of their mean size.", "They agree on the sign of each energy that more than one of them gives."], "sites_and_saddles_in_r²SCAN+rVV10": {"lowest site": {"nearest_neighbours_A": "1 Cu at 2.33, 1 Cu at 2.40, 1 Cu at 2.44, 1 Bi at 2.65, 1 Bi at 2.88", "height_over_the_clean_slab's_outermost_atom_A": 0.5, "most_displaced_atom_of_the_slab": "Bi, by 1.39 Å, with its neighbours 1 Cu at 2.61, 1 Cu at 2.69, 1 Cu at 2.72, 1 Cu at 2.88, 1 Cu at 2.93, 1 Cu at 2.98 Å", "adatom's_Bader_charge_e": 0.0, "adatom's_Hirshfeld_moment_muB": 0.0, "change_in_the_work_function_eV": 0.08, "atoms_around_the_adatom_A": "Cu 0.00 0.00 0.00; Cu 1.29 -1.19 -1.54; Cu 1.29 1.47 -1.39; Cu -1.28 1.55 -1.38; Bi -2.43 -0.92 -0.51; Bi 2.84 -0.28 0.36; Cu -0.06 0.25 -3.12; Cu -1.35 -3.31 -1.41; Cu -0.09 -2.25 -3.20; Cu 1.18 -3.59 -1.42; Cu 2.50 0.27 -3.16; Cu -2.57 0.30 -3.14; Cu -0.06 2.78 -3.14"}, "rearranged structure": {"energy_over_the_lowest_site_eV": -0.902, "nearest_neighbours_A": "1 Cu at 2.41, 2 Cu at 2.47, 2 Cu at 2.48, 2 Cu at 2.51, 1 Bi at 2.68", "height_over_the_clean_slab's_outermost_atom_A": -0.93, "most_displaced_atom_of_the_slab": "Cu, by 2.55 Å, with its neighbours 1 Cu at 2.44, 2 Cu at 2.50, 3 Cu at 2.52, 1 Cu at 2.53, 1 Bi at 2.66, 1 Bi at 2.72 Å", "adatom's_Bader_charge_e": -0.05, "adatom's_Hirshfeld_moment_muB": 0.0, "change_in_the_work_function_eV": 0.11, "atoms_around_the_adatom_A": "Cu 0.00 0.00 0.00; Cu -0.06 2.41 0.00; Cu 1.26 1.19 -1.76; Cu -2.47 -0.06 0.01; Cu 2.48 -0.08 0.01; Cu -1.27 1.19 -1.77; Cu 1.24 -1.35 -1.71; Cu -1.25 -1.34 -1.72; Bi -0.02 -2.55 0.85; Cu 2.51 2.39 0.05; Cu -2.52 2.44 0.00; Cu 0.00 -0.08 -3.52; Cu 2.55 -2.58 0.01; Cu -2.57 -2.59 0.01"}}, "clean_surface": {"work_function_eV": {"r²SCAN+rVV10": 4.19, "PBEsol": 4.13, "RPBE": 3.93}}, "free_atom": {"moment_muB": {"r²SCAN+rVV10": 1.0, "PBEsol": 1.0, "RPBE": 1.0}}, "notes_on_the_results": {"doubts": ["The search met a structure in which the atom has gone beneath the surface, or displaced or reacted with its atoms, and which is 0.90 eV lower in r²SCAN+rVV10. So any barriers are those of a metastable adatom, and the barrier to that structure, which wasn't calculated, may be lower.", "At the lowest site one of the slab's atoms has moved by 1.4 Å, so the adatom is partly embedded or the surface has buckled under it."]}, "run_times": ["r²SCAN+rVV10 relaxation of a bulk metal in the DFT code (1 atoms): 8 s on 8 vCPUs (AMD EPYC).", "r²SCAN+rVV10 relaxation of a clean slab (80 atoms): 392 s on 16 vCPUs (AMD EPYC).", "search for sites and paths on the learned potential PET-MAD-S v1.6.0 (81 atoms): 968 s on 8 vCPUs (AMD EPYC).", "r²SCAN+rVV10 single points that steer the search in the DFT code, 4 runs (81 atoms): 50 to 213 s each on 16 vCPUs (AMD EPYC).", "search for sites and paths on the learned potential PET-MAD-S v1.6.0, corrected to the DFT points so far, 3 runs (81 atoms): 166 to 537 s each on 8 vCPUs (AMD EPYC, Intel Xeon).", "r²SCAN+rVV10 points that settle a minimum, and its search for lower states, in the DFT code, 2 runs (81 atoms): 597 to 614 s each on 16 vCPUs (AMD EPYC, Intel Xeon).", "r²SCAN+rVV10 single point of a clean slab, with the search for lower states, in the DFT code (80 atoms): 798 s on 16 vCPUs (AMD EPYC).", "r²SCAN+rVV10 states of a free atom in the DFT code (1 atoms): 31 s on 8 vCPUs (AMD EPYC).", "PBEsol relaxation of a bulk metal in the DFT code (1 atoms): 7 s on 8 vCPUs (AMD EPYC).", "PBEsol relaxation of a clean slab, 2 runs (80 atoms): 27 to 393 s each on 16 vCPUs (AMD EPYC).", "PBEsol single point of a clean slab, with the search for lower states, in the DFT code (80 atoms): 368 s on 16 vCPUs (Intel Xeon).", "PBEsol states of a free atom in the DFT code (1 atoms): 11 s on 8 vCPUs (AMD EPYC).", "PBEsol points that settle a minimum, and its search for lower states, in the DFT code (81 atoms): 172 s on 16 vCPUs (AMD EPYC).", "RPBE relaxation of a bulk metal in the DFT code (1 atoms): 6 s on 8 vCPUs (AMD EPYC).", "RPBE relaxation of a clean slab, 2 runs (80 atoms): 34 to 374 s each on 16 vCPUs (AMD EPYC, Intel Xeon).", "RPBE single point of a clean slab, with the search for lower states, in the DFT code (80 atoms): 444 s on 16 vCPUs (AMD EPYC).", "RPBE states of a free atom in the DFT code (1 atoms): 11 s on 8 vCPUs (AMD EPYC).", "RPBE points that settle a minimum, and its search for lower states, in the DFT code (81 atoms): 546 s on 16 vCPUs (AMD EPYC)."]}